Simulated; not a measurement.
{"subject": "Segregation of N to the coincidence interface of Rh(111) with bcc Ta(110)", "series": ["Guests at the coincidence interface of Rh(111) with bcc Ta(110), in which the guest changes", "N at the interfaces of Rh (fcc), in which the other material or the faces that meet changes"], "method": "Plane-wave PAW r²SCAN, at a cutoff of 510 eV, with no spin–orbit coupling, zero-point energy or entropy. The periodic cell has 124 sites and one guest for every 0.75 nm² of the interface, 8.1 Å from its images. Its size is fixed, and its second interface, whose atoms are held, is 15.5 Å away across the Rh. The learned potential PET-MAD proposed forms at the interface from 72 starts, and from more in a second search. r²SCAN relaxed 5 of those forms, mostly the likeliest to be lowest. The perfect crystal, in a cell of 108 sites, was searched likewise. The starts had the guest both on sites and in holes, and an atom that it replaces goes to the perfect crystal. A guest beside a vacancy wasn't tried, and a large one may lie lower there. Nor was it tried on the sites of the Ta or inside that, where it may lie lower. Relaxations ran to 0.015 eV/Å, looser than the program's default, on 5 k-points with a Gaussian smearing of 0.25 eV. Each energy is a single point on 32 k-points, at a smearing of 0.15 eV, with a search for lower electronic states, extrapolated to no smearing. In those the program solves a few k-points and interpolates to the rest, which isn't its default, and the search's trials take a coarser mesh. The other cells' meshes are about as dense. The other methods are such single points on r²SCAN's lowest structures, scaled to their own volume of Rh: PBEsol (480 eV, lengths × 0.9943) and RPBE (480 eV, lengths × 1.0142). Neighbours are an element's atoms up to 1.25 times as far as its nearest. A segregation energy is a form's energy less that of the guest's lowest form in the perfect crystal, so a negative one means that the interface binds it. Whether the guest would dissolve or precipitate isn't tested.", "known_errors": "In our tests on 6 cases at interfaces, twice the area moved the lowest segregation energy by 0.04 eV on average (8% of the mean size, and at most 0.11 eV), and the change in the work of separation by 0.07 eV on average (8% of the mean size, and at most 0.18 eV). Harder searches on other potentials found a form over 0.05 eV lower, in the bulk or at the interface, in none of 20 random cases, and on the faces in 4 of 20. None of those tests had a compound wire or SiO2. ", "lab_check": "Too few measurements could be compared to pass or fail our segregation energies at interfaces. Against the only one, a loosely measured enthalpy at Al's interface with Al₂O₃, r²SCAN bound the guest too weakly, by 57% of the measured size.", "clean_interface": {"method": "r²SCAN", "surface_cells_of_wire_and_partner": [6, 5], "angle_between_their_shortest_lattice_vectors_deg": 19.5, "wire_strain_percent": 0, "partner_principal_strains_percent": [-0.4, -2.4], "wire_thickness_A": 15.5, "partner_thickness_A": 9.3, "wire_atoms_in_a_full_layer": 12, "wire_atoms_added_at_the_interface": 0, "wires_outer_layers": [{"atoms": 12, "spacing_from_the_partners_first_layer_A": 2.26}], "pairs_across_the_interface": {"Rh-Ta": {"shortest_A": 2.46, "within_3.74_A": {"pairs_per_nm2": 56.0, "mean_A": 2.99}}}, "work_of_separation_J_m2": 5.4, "work_of_parting_one_layer_within_the_wire_J_m2": 3.47, "found_by": "learned potentials' searches over translations and the number of the wire's atoms, with the lowest forms relaxed in r²SCAN. The orientation and termination were chosen, and the interface was kept sharp."}, "in_the_perfect_crystal": [{"form": "interstitial", "r²SCAN": {"nearest_site_of_the_clean_cell_A": 1.9, "guest_to_neighbours_A": {"Rh": [2.0, 2.0, 2.0, 2.0, 2.0, 2.0]}, "guest_Voronoi_volume_A3": 8.0, "largest_move_of_the_host_A": 0.1, "guest_Bader_charge_e": -0.91}}, {"form": "interstitial", "r²SCAN": {"nearest_site_of_the_clean_cell_A": 1.64, "guest_to_neighbours_A": {"Rh": [1.86, 1.86, 1.86, 1.86]}, "guest_Voronoi_volume_A3": 9.7, "largest_move_of_the_host_A": 0.22, "guest_Bader_charge_e": -0.8, "above_the_lowest_eV": 0.11}}], "at_the_interface": [{"form": "interstitial, 1.5 Å from the plane, towards the Ta", "such_places_per_nm2": 2.67, "r²SCAN": {"nearest_site_of_the_clean_cell_A": 1.69, "guest_to_neighbours_A": {"Ta": [2.01, 2.02, 2.04, 2.16, 2.16]}, "guest_Voronoi_volume_A3": 10.6, "largest_move_of_the_host_A": 0.34, "guest_Bader_charge_e": -1.72, "segregation_energy_eV": -3.75}}, {"form": "interstitial, 1.5 Å from the plane, towards the Ta", "such_places_per_nm2": 2.67, "r²SCAN": {"nearest_site_of_the_clean_cell_A": 1.64, "guest_to_neighbours_A": {"Ta": [2.0, 2.01, 2.05, 2.14, 2.17]}, "guest_Voronoi_volume_A3": 10.4, "largest_move_of_the_host_A": 0.37, "guest_Bader_charge_e": -1.72, "segregation_energy_eV": -3.54}}, {"form": "interstitial, 1.5 Å from the plane, towards the Ta", "such_places_per_nm2": 2.67, "r²SCAN": {"nearest_site_of_the_clean_cell_A": 1.63, "guest_to_neighbours_A": {"Ta": [2.0, 2.01, 2.05, 2.16, 2.16]}, "guest_Voronoi_volume_A3": 10.5, "largest_move_of_the_host_A": 0.38, "guest_Bader_charge_e": -1.72, "segregation_energy_eV": -3.5}}, {"form": "interstitial, 1.5 Å from the plane, towards the Ta", "such_places_per_nm2": 2.67, "r²SCAN": {"nearest_site_of_the_clean_cell_A": 1.47, "guest_to_neighbours_A": {"Ta": [1.98, 1.99, 2.05, 2.15, 2.21]}, "guest_Voronoi_volume_A3": 10.5, "largest_move_of_the_host_A": 0.52, "guest_Bader_charge_e": -1.71, "segregation_energy_eV": -3.2}}], "lowest_form": {"segregation_energy_eV": {"r²SCAN": -3.75, "PBEsol": -3.53, "RPBE": -3.47}, "agreement": "The methods agree on the sign. In r²SCAN, PBEsol and RPBE the interface binds the guest. They span 0.28 eV, or 7% of the largest."}, "cohesion": {"method": "The cell is parted between its two materials by 13 Å of vacuum, with a dipole correction, and relaxed. The change in the work of separation is the guest's energy on the faces less that in its lowest form at the interface (Rice and Wang's measure), so a positive one strengthens it and a negative one embrittles it. This is ideal brittle parting, with no plasticity, and it matters only as far as the guest gathers there. r²SCAN relaxed 5 of the potential's forms on the faces. The two materials stay joined at the cell's second interface.", "lab_check": "This sort missed its lab check, of the sign of a guest's effect on adhesion. With the guest in the lowest form that counted on either face, r²SCAN (in some cases r²SCAN+rVV10) had the right sign in 12 of 13 cases where it lowers a measured adhesion, and in 6 of 11 where it raises one (3 of 11 before we found values on oxides' faces unsound, and stopped counting them). With the guest kept on the wire's face those were 9 of 13 and 9 of 11. Most of the measurements are loose, and a bare face can be far more reactive than a real one.", "doubts": ["Some of these results are doubtful; see the notes after them."], "with_the_guest_on_the_face_of_the_wire": {"form": "added, 1.1 Å beyond the outermost plane of the face of Rh", "r²SCAN": {"guest_to_neighbours_A": {"Rh": [1.89, 1.89, 1.89]}, "largest_move_of_the_host_A": 0.11, "guest_Bader_charge_e": -0.72, "change_in_work_function_eV": 0.12, "segregation_energy_eV": -2.21}, "change_in_work_of_separation_eV_per_guest": {"r²SCAN": 1.54, "PBEsol": 1.32, "RPBE": 1.31}, "at_this_coverage": {"r²SCAN": {"J_m2": 0.33, "percent_of_the_clean_work": 6.1}}, "agreement": "The methods agree on the sign. In r²SCAN, PBEsol and RPBE it raises the work of this parting, which isn't the easiest. They span 0.23 eV, or 15% of the largest."}, "with_the_guest_on_the_face_of_the_other_material": {"form": "added, 0.3 Å beyond the outermost plane of the face of Ta", "r²SCAN": {"guest_to_neighbours_A": {"Ta": [2.0, 2.0, 2.2, 2.21]}, "largest_move_of_the_host_A": 0.36, "guest_Bader_charge_e": -1.71, "change_in_work_function_eV": -0.14, "segregation_energy_eV": -4.87}, "change_in_work_of_separation_eV_per_guest": {"r²SCAN": -1.12, "PBEsol": -0.98, "RPBE": -1.04}, "at_this_coverage": {"r²SCAN": {"J_m2": -0.24, "percent_of_the_clean_work": -4.4}}, "agreement": "The methods agree on the sign. In r²SCAN, PBEsol and RPBE it lowers the work of separation of the interface. They span 0.14 eV, or 13% of the largest."}, "notes_on_the_results": {"doubts": ["In r²SCAN, on the faces, the cell without the guest is magnetic, which may be an artefact.", "The clean Rh parts more easily within itself, so this isn't where the joint would break, and its own atoms may also gain by staying on the other face."]}}, "structure": {"about": "The lowest form at the interface, relaxed in r²SCAN, in Å, from the guest outwards. The interface is normal to z.", "cell": [[-4.031, 6.982, 0.0], [-6.718, -6.982, 0.0], [-1.686, 0.512, 24.852]], "atoms": "N 0.00 0.00 0.00; Ta -1.77 0.82 -0.47; Ta 1.77 -0.85 -0.46; Ta 0.00 -0.02 2.04; Ta 0.97 1.90 -0.34; Ta -0.94 -1.91 -0.37; Rh -1.25 0.04 -2.81; Rh 1.41 0.13 -2.77; Rh 0.14 -2.28 -2.59; Ta 2.46 1.37 2.05; Ta -0.53 2.77 2.06; Ta -2.47 -1.41 2.04; Ta 0.54 -2.81 2.04; Rh -0.01 2.43 -2.55; Ta -2.98 1.40 2.05; Ta 2.98 -1.44 2.04; Ta -2.00 3.48 -0.35; Ta 3.95 0.78 -0.33; Ta -3.97 -0.78 -0.34; Rh -2.60 -2.20 -2.55; Rh 2.70 2.34 -2.55; Rh 2.77 -2.24 -2.63; Rh -2.66 2.38 -2.64; Ta 1.48 -0.74 4.40; Ta -1.50 0.68 4.42; Rh -3.94 0.17 -2.63; Ta 0.40 4.83 -0.37; Ta -0.39 -4.85 -0.33; Ta 3.37 3.50 -0.36; Rh 4.11 -0.01 -2.65; Ta 0.94 2.06 4.39; Ta -0.97 -2.10 4.37; Ta 1.87 4.16 2.02; Rh 0.05 0.88 -4.91; Ta -1.88 -4.18 2.04; Rh -1.25 -1.51 -4.90; Rh 1.42 -1.47 -4.89; Rh -1.38 -4.56 -2.59; Rh 1.51 4.70 -2.61; Rh -2.62 0.84 -4.92; Rh 2.78 0.84 -4.88; Ta -5.38 -0.01 2.04; Ta 3.90 0.66 4.40; Ta -3.92 -0.71 4.38; Ta -2.01 3.46 4.39; Rh 1.41 3.17 -4.84; Rh -1.30 3.18 -4.89; Rh 0.04 -3.82 -4.86; Rh -3.95 -1.46 -4.85; Ta 0.39 4.85 4.37; Ta -3.35 -3.52 4.38; Rh 4.13 -1.51 -4.89; Ta -0.42 -4.89 4.39; Rh -2.64 -3.78 -4.86; Ta 0.02 -0.09 6.75; Rh 0.08 -0.70 -7.07; Ta 2.41 1.42 6.74; Ta -2.50 -1.39 6.71; Ta -0.51 2.73 6.75; Ta 0.51 -2.83 6.75; Rh -1.27 1.63 -7.08; Rh 1.42 1.63 -7.06; Ta 2.87 -1.39 6.71; Ta -2.96 1.42 6.74; Rh -2.61 -0.71 -7.06; Rh 2.77 -0.71 -7.06; Rh -1.28 -3.04 -7.06; Rh 1.41 -3.03 -7.06; Rh -1.29 -6.12 -4.85; Rh 0.07 3.94 -7.05; Ta 1.85 4.15 6.75; Ta -1.85 -4.25 6.75; Rh 4.10 1.63 -7.05; Rh 2.75 3.95 -7.04; Ta -5.36 -0.09 6.75; Rh 0.07 -5.36 -7.06; Rh -0.30 0.65 9.07; Rh 1.13 -1.71 8.99; Rh -1.50 -1.78 8.94; Rh -1.27 0.07 -9.25; Rh 1.42 0.07 -9.24; Rh 2.42 0.49 9.03; Rh 1.10 2.86 8.97; Rh 0.07 -2.26 -9.24; Rh -2.95 0.49 9.03; Rh 1.42 6.28 -7.05; Rh 0.08 2.40 -9.25; Rh -1.67 2.93 8.97; Rh -2.61 -2.26 -9.24; Rh -0.25 -4.12 8.97; Rh 2.76 -2.26 -9.24; Rh 2.77 2.40 -9.25; Rh -3.96 0.07 -9.24; Rh -4.24 -1.71 8.99; Rh 4.11 0.07 -9.24; Rh -3.02 -4.05 8.97; Rh -0.15 5.20 8.94; Rh -1.27 -4.58 -9.26; Rh 1.42 -4.59 -9.25; Rh 1.42 4.72 -9.24; Rh -1.64 -6.34 9.07; Rh 1.06 -0.18 11.25; Rh -1.60 -0.21 11.24; Rh 0.07 0.84 -11.43; Rh -0.28 2.16 11.26; Rh -0.24 -2.54 11.24; Rh -1.27 -1.49 -11.43; Rh 1.42 -1.49 -11.43; Rh 2.42 2.11 11.24; Rh -2.62 0.85 -11.43; Rh 2.76 0.85 -11.43; Rh -2.95 2.11 11.24; Rh -2.93 -2.52 11.21; Rh 3.78 -0.21 11.24; Rh -1.26 3.17 -11.43; Rh 1.43 3.18 -11.43; Rh 0.08 -3.80 -11.44; Rh -4.32 -0.18 11.25; Rh 1.11 4.44 11.23; Rh -1.59 4.46 11.21; Rh 4.11 -1.48 -11.43; Rh -1.62 -4.82 11.25; Rh 4.11 3.17 -11.44; Rh 5.45 0.84 -11.43; Rh 2.76 5.49 -11.43"}, "run_times": ["relaxations with the learned potential PET-MAD, which propose the guest's sites, 4 runs (108 to 124 atoms): 52 to 376 s each on 16 vCPUs (AMD EPYC, Intel Xeon).", "r²SCAN relaxation, 12 runs (108 to 125 atoms): 135 to 1,664 s each on 8 vCPUs (AMD EPYC, Intel Xeon).", "r²SCAN single point, with a search for lower electronic states, in the DFT code, 8 runs (108 to 125 atoms): 35 to 133 s each on one H200.", "PBEsol stresses of the perfect crystal, for its lattice, in the DFT code (1 atoms): 6 s on 16 vCPUs (AMD EPYC).", "PBEsol single point, with a search for lower electronic states, in the DFT code, 5 runs (108 to 125 atoms): 24 to 48 s each on one H100.", "RPBE stresses of the perfect crystal, for its lattice, in the DFT code (1 atoms): 5 s on 16 vCPUs (AMD EPYC).", "RPBE single point, with a search for lower electronic states, in the DFT code, 5 runs (108 to 125 atoms): 23 to 50 s each on one H200.", "r²SCAN single point, with a search for lower electronic states, in the DFT code (124 atoms): 1,102 s on 16 vCPUs (AMD EPYC).", "r²SCAN single point, with a search for lower electronic states, in the DFT code, 3 runs (125 atoms): 56 to 130 s each on one H100.", "PBEsol single point, with a search for lower electronic states, in the DFT code, 3 runs (124 to 125 atoms): 28 to 41 s each on one H200.", "RPBE single point, with a search for lower electronic states, in the DFT code, 3 runs (125 atoms): 33 to 58 s each on one H100.", "r²SCAN relaxation, 4 runs (124 to 125 atoms): 16 to 21 s each on one H200.", "r²SCAN relaxation, 3 runs (124 to 125 atoms): 21 to 28 s each on one H100."]}